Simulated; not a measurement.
{"formula": "CaIrIn5", "space_group": "P4/mmm", "property": "relaxed structure and formation energy", "method": {"name": "r²SCAN", "program": "dft", "known_error": "On alloys and other crystals with few anions or none in our tests, it missed measured formation enthalpies by 0.05 eV per atom and volumes by 1.5% on average. Its competing phases and elements may have used any of our builds. Put on one zero, their energies agreed within 0.13 meV per atom in nine of ten, but about one magnetic run in fifty ended in another state."}, "notes": ["A learned potential took the relaxation's first steps, and DFT finished it. No distortion of lower symmetry was looked for, except any that an order of spins or orbitals brings, so the crystal may be unstable against one.", "The values with spin–orbit coupling rest on a further run, with no atom moved. All the others leave it out.", "The hull is built from a list of measured and predicted phases of these elements, in the same method. Most of those were relaxed by a learned potential and then loosely by DFT, which in a few left the potential's cell as it was.", "In our tests the cohesive energies of 22 transition metals missed by 0.4 eV per atom on average, and a compound carries its elements' errors in proportion.", "The states at the Fermi level are averaged over about 0.1 eV.", "A label such as In1 counts that element's sites, in the structure's order.", "The formation energy is relative to fcc Ca, fcc Ir and tetragonal In.", "Our list of phases has no other structure of this formula, so none was compared."], "values": {"formation_energy_eV_per_atom": -0.415, "energy_above_hull_meV_per_atom": 0, "cohesive_energy_eV_per_atom": 3.44, "band_gap_eV": 0.0, "states_at_fermi_level_per_eV_per_atom": 0.32, "unenhanced_sommerfeld_coefficient_mJ_per_K2_per_mol_of_atoms": 0.76, "density_g_per_cm3": 8.2, "volume_Å3_per_atom": 23.34, "magnetic_order": "none", "formation_energy_with_spin_orbit_eV_per_atom": -0.414, "band_gap_with_spin_orbit_eV": 0.0, "states_at_fermi_level_with_spin_orbit_per_eV_per_atom": 0.34, "dimensions_of_bonding": 3, "is_polar": false, "nearest_neighbours_Å": {"Ir–In": 2.77, "In–In": 2.97, "Ca–In": 3.25}, "neighbours": {"Ca": "12 In (8 at 3.25 and 4 at 3.30 Å)", "Ir": "8 In at 2.77 Å [cube]", "In1": "8 In at 3.25 Å and 4 Ca at 3.30 Å [cuboctahedron]", "In2": "2 Ir at 2.77 Å, 7 In (1 at 2.97, 2 at 3.25 and 4 at 3.30 Å) and 2 Ca at 3.25 Å"}, "shortest_distances_of_other_pairs_Å": {"Ca–Ir": 3.75}, "lowest_mixture_of_other_formulas": [{"formula": "IrIn3", "space_group": "Pnma", "share_of_atoms": 0.571, "formation_energy_eV_per_atom": -0.269, "structure_is_from": "the Materials Project"}, {"formula": "CaIn2", "space_group": "P6_3/mmc", "share_of_atoms": 0.429, "formation_energy_eV_per_atom": -0.594, "structure_is_from": "the Materials Project"}], "energy_above_that_mixture_meV_per_atom": -7}, "structure": {"cell": {"a": 4.665, "c": 7.508}, "sites": [["Ca", "1a", 0, 0, 0], ["Ir", "1b", 0, 0, 0.5], ["In", "1c", 0.5, 0.5, 0], ["In", "4i", 0, 0.5, 0.3019]], "relaxed_in": "r²SCAN", "before_relaxation": {"source": "a calculated one from the Open Quantum Materials Database", "space_group": "P4/mmm", "cell": {"a": 4.689, "c": 7.576}, "sites": [["Ca", "1a", 0, 0, 0], ["Ir", "1b", 0, 0, 0.5], ["In", "1c", 0.5, 0.5, 0], ["In", "4i", 0, 0.5, 0.3012]]}}, "notes_on_the_results": {"notes": ["The relaxed crystal is itself among the listed phases, one from OQMD.", "No lower state came from starting with parallel or opposed spins."]}, "run_times": {"relaxation_and_ground_state": ["The learned potential PET-MAD, first guess at the structure, which DFT may not use (7 atoms): 15 s on 4 vCPUs (Intel Xeon).", "r²SCAN single point, 10 runs: from 5 s (7 atoms, 192 k-points, light settings) to 73 s (14 atoms, 96 k-points, spin-polarised, light settings) on 4 vCPUs (Intel Xeon), summing to 3.5 min.", "r²SCAN relaxation (7 atoms, 256 k-points, 5 steps): 11 s on 4 vCPUs (Intel Xeon).", "r²SCAN relaxation (7 atoms, 576 k-points, 4 steps): 13 s on 16 vCPUs (Intel Xeon).", "r²SCAN single point with band energies (7 atoms, 294 k-points, bands at 138 k-points): 9 s on 4 vCPUs (Intel Xeon).", "r²SCAN single point with density of states (7 atoms, 128 k-points, 1,024-point k-mesh for the density of states): 36 s on 4 vCPUs (Intel Xeon).", "r²SCAN+SOC single point with density of states (7 atoms, 128 k-points, 1,024-point k-mesh for the density of states): 34 s on 16 vCPUs (Intel Xeon).", "Together these used 31 vCPU-minutes."]}}